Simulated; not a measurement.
{"formula": "GaAs", "space_group": "F-43m", "property": "a dopant's or impurity's charge states, levels and formation energy", "of": {"defect": "Ce on Ga's site"}, "series": ["Guests on Ga's site in GaAs (F-43m)", "Ce on Ga's site in different crystals"], "results": {"r²SCAN": {"method": {"name": "r²SCAN supercell at one k-point, searched from several starting structures in PBEsol, corrected for its size, and set against HSE06's band edges, with the energies of the states that are stable or nearly so from a larger supercell of 128 atoms at four k-points", "program": "VASP 6.6.1 for the supercells and the alignment of the band edges, and our DFT code for the host's permittivities, gap in HSE06 and competing phases, with our own scripts for the search, the relaxations and the size correction", "known_error": "Levels of a 4f shell weren't checked against measurement. In r²SCAN, Eu's lay 1.1 and 2.9 eV nearer the valence band, in two crystals, than an empirical model of spectra puts them. Formation energies were checked only for 8 interstitial 3d metals in Si, and were 0.43 eV (16%) from measured ones on average, and mostly too low.", "formation_energies": "They are VASP's, all lowered by 0.02 eV, which is our DFT code's difference from it on single points at a charge of 0, each with its own elements. That is because VASP's PAW files here are lighter."}, "values": {"host_band_gap_in_HSE06_eV": 1.36, "stable_charges": [1, 0], "transition_levels": [{"charges": "+1/0", "above_valence_band_eV": 0.24, "below_conduction_band_eV": 1.12}], "formation_energy_with_fermi_level_at_valence_band_top_eV": {"+1": 2.71, "0": 2.94, "-1": 4.9}, "formation_energy_with_fermi_level_in_mid_gap_eV": 2.94, "growth_for_these_energies": {"favours_the_defect": "most", "chemical_potentials_from_elements_at_0_K_eV": {"Ce": -2.63, "Ga": 0.0}, "in_equilibrium_with": ["solid CeAs from the Materials Project"]}, "unpaired_electrons": {"+1": 0, "0": 1}, "capture_of_a_carrier": {"check_of_the_relaxation_energy": {"method": "r²SCAN in VASP, on its own structures, corrected for each cell's size", "in_the_first_supercell_at_one_k_point_eV": 0.06, "in_128_atoms_with_four_k_points_eV": 0.05}, "charge_before": 1, "captures": "electron", "zero_phonon_line_eV": 1.12, "relaxation_energy_eV": 0.06, "mean_phonon_energy_meV": null, "huang_rhys_factor": null, "classical_barrier_to_nonradiative_capture_eV": null, "emission_peak_if_radiative_eV": 1.06, "emission_width_at_300_K_eV": 0.13}}, "bader_charges": {"method": "Bader's partition of r²SCAN's density in our DFT code, on VASP's structures and spins, in units of e. They are usually much smaller than formal charges.", "by_the_cell's_charge": {"+1": {"guest": 1.6, "atom_that_it_replaces": 0.77, "nearest_neighbours": [{"element": "Ga", "count": 3, "mean_charge": 0.67, "in_the_perfect_crystal": 0.77}, {"element": "As", "count": 4, "mean_charge": -0.83, "in_the_perfect_crystal": -0.77}]}, "0": {"guest": 1.53, "atom_that_it_replaces": 0.77, "nearest_neighbours": [{"element": "Ga", "count": 3, "mean_charge": 0.68, "in_the_perfect_crystal": 0.77}, {"element": "As", "count": 4, "mean_charge": -0.88, "in_the_perfect_crystal": -0.77}]}}}, "second_code": {"method": "Our DFT code repeated the stable states in r²SCAN as single points on VASP's structures and spins, with its own PAW files and its own energies of the elements. It then searched each for a lower electronic state, with the spin free and the atoms held. The structures, the band edges, any change in a larger supercell and any hydrogen-like estimate are taken from the first calculation, so those aren't checked.", "levels_above_valence_band": {"(+1/0)": {"VASP_eV": 0.24, "dft_eV": 0.2, "difference_as_percent_of_the_gap": -2.7}}, "formation_energy_from_the_elements_in_mid_gap": {"VASP_eV": 0.34, "dft_eV": 0.31, "difference_as_percent": -6.8}, "search_by_charge": {"+1": "It found no state more than 0.05 eV lower.", "0": "It found no state more than 0.05 eV lower."}}, "g0w0": {"method": "Our DFT code ran G₀W₀ from r²SCAN, without spin–orbit coupling, on the host's own cell, with a k-mesh of 4×4×4, and on the defect's closed shells, with the supercell's 54 sites and one k-point. A closed shell's quasiparticle gives the level with the atoms held, and our own code corrects that for the cell's size, taking its charge as a point. VASP's energy of the relaxation that follows is added where an electron leaves, and subtracted where one arrives. A level that takes several electrons at once is the mean of its steps. These levels weren't converged in the cell's size or checked against measurements, and a d or f level can depend strongly on the functional from which G₀W₀ starts.", "host's_gap_eV": 1.41, "levels": {"(+1/0)": {"r²SCAN's_level_as_percent_of_HSE06's_gap": 18, "doubt": "Our DFT code warned of this quasiparticle, or it mixes several of r²SCAN's orbitals.", "G₀W₀'s_level_above_its_valence_band_eV": 0.4, "as_percent_of_its_gap": 28, "steps": [{"from_charge": 1, "to_charge": 0, "G₀W₀'s_level_with_the_atoms_held_eV": 0.53, "r²SCAN's_relaxation_energy_eV": 0.06, "change_in_a_larger_supercell_eV": -0.08}]}}}}, "HSE06": {"method": {"name": "HSE06 supercell at one k-point, with the atoms relaxed from where r²SCAN left them after a search in PBEsol, and corrected for its size, with r²SCAN's changes of energy in a larger supercell of 128 atoms at four k-points", "program": "Our DFT code, after the semilocal runs in VASP 6.6.1, with our own scripts for the search, the relaxations and the size correction", "known_error": "Levels of a 4f shell weren't checked against measurement. In r²SCAN, Eu's lay 1.1 and 2.9 eV nearer the valence band, in two crystals, than an empirical model of spectra puts them."}, "values": {"host_band_gap_eV": 1.36, "stable_charges": [1, 0], "transition_levels": [{"charges": "+1/0", "above_valence_band_eV": 0.12, "below_conduction_band_eV": 1.23}]}}, "DD-RSH-CAM": {"method": {"name": "DD-RSH-CAM supercell at one k-point, with the atoms relaxed from where r²SCAN left them after a search in PBEsol, and corrected for its size, with r²SCAN's changes of energy in a larger supercell of 128 atoms at four k-points", "program": "Our DFT code, after the semilocal runs in VASP 6.6.1, with our own scripts for the search, the relaxations and the size correction", "known_error": "Levels of a 4f shell weren't checked against measurement. In r²SCAN, Eu's lay 1.1 and 2.9 eV nearer the valence band, in two crystals, than an empirical model of spectra puts them."}, "values": {"host_band_gap_eV": 1.57, "stable_charges": [1, 0], "transition_levels": [{"charges": "+1/0", "above_valence_band_eV": 0.19, "below_conduction_band_eV": 1.38}], "capture_of_a_carrier": {"check_of_the_relaxation_energy": {"method": "r²SCAN in VASP, on its own structures, corrected for each cell's size", "in_the_first_supercell_at_one_k_point_eV": 0.06, "in_128_atoms_with_four_k_points_eV": 0.05}, "charge_before": 1, "captures": "electron", "zero_phonon_line_eV": 1.38, "relaxation_energy_eV": 0.46, "mean_phonon_energy_meV": 15, "huang_rhys_factor": 29.6, "classical_barrier_to_nonradiative_capture_eV": 0.47, "emission_peak_if_radiative_eV": 0.93, "emission_width_at_300_K_eV": 0.37}}}}, "agreement": "The functionals r²SCAN, HSE06 and DD-RSH-CAM agree that this defect can turn positive (a donor level), and that it is stable at a charge of +1 and 0. A level counts here however deep it is, and needn't dope the crystal. The one level that can be compared is (+1/0): r²SCAN, HSE06 and DD-RSH-CAM put it 18%, 9% and 12% of the way up their gaps, and differ by 9% of the gap. These results aren't independent: the hybrids start from r²SCAN's structures and spins, or from each other's, and try no other charge, and r²SCAN takes HSE06's band edges.", "formation_energy_from_the_elements_in_mid_gap": {"about": "The guest comes from its element at 0 K, and any atom that it replaces returns to its own, so no compound limits their chemical potentials. The Fermi level is in the middle of HSE06's gap, and each method has its own lowest charge there. The elements have r²SCAN's structures and magnetic orders in each method, but for weak moments and moves worth under 0.05 eV, and any change that r²SCAN found in a larger supercell is added in each. Unless it's noted otherwise, the r²SCAN and rev-vdW-DF2 values are VASP's, shifted by our DFT code's difference from it on single points in r²SCAN. The HSE06 value comes from the same code and supercells as its levels, with no dispersion forces. The rev-vdW-DF2 value comes from single points in VASP on r²SCAN's structures and spins, at each charge within 0.5 eV of the lowest in r²SCAN. HSE06's and rev-vdW-DF2's formation energies haven't been checked against measurements. HSE06's value rests on elemental Ce, and a hybrid is poorly suited to a metal with partly filled d bands.", "r²SCAN": {"program": "VASP, shifted towards our DFT code", "charge": 0, "energy_eV": 0.31}, "HSE06": {"program": "our DFT code", "charge": 0, "energy_eV": -0.39, "by_charge_with_fermi_level_at_valence_band_top_eV": {"+1": -0.51, "0": -0.39}}, "rev-vdW-DF2": {"program": "VASP, shifted towards our DFT code", "charge": 0, "energy_eV": 0.77}, "agreement": {"on_the_sign": "they disagree", "spread_eV": 1.16, "spread_as_percent_of_the_mean_size": 237}}, "explaining_quantities": {"about": "These are for the first supercell, and the charges that came out stable, except those whose energy is only an estimate. Each functional relaxes from the last one's structure, and stops once it's predicted to gain under 8 meV more (16 in r²SCAN, after its first step), so distances may be a few hundredths of an Å off its own minimum, or still the last one's. One k-point can split bonds that should be equal, by as much as 6% for a soft centre in a narrow gap, and so a splitting of that size doesn't show a real distortion. A guest's move off its site may be false too. Orbitals are Kohn–Sham ones at the supercell's one k-point, which misses the band edges, and count from that functional's own valence-band top with no correction for the cell's charge, so they aren't transition levels. The nearest atoms needn't all be bonded.", "host_band_edges_on_r²SCAN's_structure_with_the_mean_potentials_aligned": {"r²SCAN": {"valence_band_top_eV": 0.0, "conduction_band_bottom_eV": 0.93}, "HSE06": {"valence_band_top_eV": -0.17, "conduction_band_bottom_eV": 1.19}}, "host_static_permittivity_in_r²SCAN_principal_values": [13.6, 13.6, 13.6], "r²SCAN": {"moments_and_shares": "within VASP's atomic spheres", "nearest_atoms_of_the_replaced_atom_Å": {"As": [2.45, 2.45, 2.45, 2.45]}, "by_charge": {"+1": {"nearest_atoms_Å": {"As": [2.71, 2.71, 2.71, 3.25], "Ga": [3.18, 3.19, 3.24]}, "guest_off_its_site_Å": 1.33, "largest_move_of_a_host_atom_Å": 0.53, "the_cell's_moment_μB": 0, "highest_filled_orbital": {"eV": -0.15, "percent_on_the_guest": 18}, "lowest_empty_orbital": {"eV": 0.32, "percent_on_the_guest": 96}}, "0": {"nearest_atoms_Å": {"As": [2.72, 2.73, 2.74, 3.28], "Ga": [3.13, 3.22, 3.24]}, "guest_off_its_site_Å": 1.32, "largest_move_of_a_host_atom_Å": 0.5, "the_cell's_moment_μB": 1, "moment_on_the_guest_μB": 0.93, "highest_filled_orbital": {"eV": 0.89, "percent_on_the_guest": 95}, "lowest_empty_orbital": {"eV": 1.41, "percent_on_the_guest": 95}}}}, "HSE06": {"moments_and_shares": "Hirshfeld's and Voronoi's, in our DFT code", "nearest_atoms_of_the_replaced_atom_Å": {"As": [2.45, 2.45, 2.45, 2.45]}, "by_charge": {"+1": {"nearest_atoms_Å": {"As": [2.77, 2.77, 2.87, 2.99], "Ga": [3.45, 3.46]}, "guest_off_its_site_Å": 0.98, "largest_move_of_a_host_atom_Å": 0.71, "the_cell's_moment_μB": 0, "moment_on_the_guest_μB": -0.85, "highest_filled_orbital": {"eV": 0.06, "percent_on_the_guest": 9}, "lowest_empty_orbital": {"eV": 0.91, "percent_on_the_guest": 14}}, "0": {"nearest_atoms_Å": {"As": [2.73, 2.73, 2.74, 3.18], "Ga": [3.24, 3.25, 3.3]}, "guest_off_its_site_Å": 1.23, "largest_move_of_a_host_atom_Å": 0.5, "the_cell's_moment_μB": 1, "moment_on_the_guest_μB": 1.0, "highest_filled_orbital": {"eV": -0.05, "percent_on_the_guest": 10}, "lowest_empty_orbital": {"eV": 2.27, "percent_on_the_guest": 4}}}}, "DD-RSH-CAM": {"moments_and_shares": "Hirshfeld's and Voronoi's, in our DFT code", "nearest_atoms_of_the_replaced_atom_Å": {"As": [2.45, 2.45, 2.45, 2.45]}, "by_charge": {"+1": {"nearest_atoms_Å": {"As": [2.79, 2.79, 2.85, 2.99], "Ga": [3.43, 3.44]}, "guest_off_its_site_Å": 1.03, "largest_move_of_a_host_atom_Å": 0.73, "the_cell's_moment_μB": 0, "moment_on_the_guest_μB": 0.87, "highest_filled_orbital": {"eV": 0.12, "percent_on_the_guest": 10}, "lowest_empty_orbital": {"eV": 0.98, "percent_on_the_guest": 13}}, "0": {"nearest_atoms_Å": {"As": [2.74, 2.74, 2.74, 3.15], "Ga": [3.25, 3.26, 3.31]}, "guest_off_its_site_Å": 1.23, "largest_move_of_a_host_atom_Å": 0.53, "the_cell's_moment_μB": 1, "moment_on_the_guest_μB": 1.01, "highest_filled_orbital": {"eV": -0.02, "percent_on_the_guest": 8}, "lowest_empty_orbital": {"eV": 2.33, "percent_on_the_guest": 4}}}}}, "structure": {"host": {"relaxed_in": "r²SCAN", "relaxed_by": "our DFT code", "cell": {"a": 5.668}, "sites": [["Ga", "4a", 0, 0, 0], ["As", "4c", 0.25, 0.25, 0.25]], "starting_structure": "a measured one from the Crystallography Open Database"}, "defect_in_r²SCAN": {"supercell_vectors_Å": [[-8.502, 0.0, 8.502], [0.0, 8.502, 8.502], [-8.502, 8.502, 0.0]], "the_16_nearest_atoms_from_the_guest_by_charge_Å": {"+1": [["As", -2.47, -0.76, 0.81], ["As", 0.82, -0.77, -2.46], ["As", 0.78, 2.48, 0.78], ["Ga", -0.88, -2.13, 2.2], ["Ga", 2.2, -2.13, -0.88], ["Ga", 2.19, 0.96, 2.18], ["As", -1.85, 1.93, -1.85], ["As", 0.62, -3.39, 0.62], ["As", 0.62, -0.57, 3.45], ["As", 3.45, -0.57, 0.62], ["Ga", -0.79, -2.1, -3.69], ["Ga", -3.69, -2.1, -0.8], ["Ga", 2.15, 0.85, -3.68], ["Ga", -3.68, 0.86, 2.15], ["Ga", -0.79, 3.73, 2.13], ["Ga", 2.14, 3.73, -0.79]], "0": [["As", 0.79, 2.48, 0.78], ["As", -2.47, -0.84, 0.82], ["As", 0.83, -0.84, -2.47], ["Ga", 2.14, 0.87, 2.12], ["Ga", -0.9, -2.19, 2.18], ["Ga", 2.2, -2.19, -0.91], ["As", -1.89, 1.9, -1.9], ["As", 0.61, -3.44, 0.6], ["As", 0.61, -0.64, 3.44], ["As", 3.45, -0.64, 0.59], ["Ga", -0.79, 3.68, 2.11], ["Ga", -3.68, 0.78, 2.12], ["Ga", 2.13, 3.67, -0.8], ["Ga", -3.68, -2.13, -0.8], ["Ga", 2.13, 0.78, -3.68], ["Ga", -0.78, -2.12, -3.69]]}}}, "notes": {"on all the methods": ["Charges from +1 to −3 were calculated, in a supercell of 54 atoms whose images lie 12.0 Å apart. There, at one mean-value k-point, away from Γ, VASP relaxed 44 defect structures with PBEsol, and then, with r²SCAN, the best at each charge that the defect held. A relaxation stops, often at its first step in the second functional, once it is predicted to gain under 4 meV more in the first or 8 meV in the second (16 after its first step), and that gain is counted. One that runs out of steps may have up to 50 meV left. The size correction (after Kumagai and Oba) uses a static permittivity of 13.6. Of the structures in PBEsol, 24 began from random distortions, at charges of +1 and 0. Where PBEsol left other forms near the best there, the lowest few were relaxed in r²SCAN too. Last, one in PBEsol began from the best structure of a nearby charge. That stage found no clearly lower state that is counted. Since the first supercell's size can decide between close structures, two more of them, at a charge of 0, were relaxed in r²SCAN in a larger one too. No clearly lower state came of that.", "Only the nearest neighbours are listed, so longer bonds may be left out.", "Every value leaves out spin–orbit coupling, which in r²SCAN narrows the host's gap by 0.11 eV (11%).", "The host was relaxed with its symmetry kept. On a coarser k-mesh that both codes took, VASP's gap with the supercell's PAW files differs from our DFT code's in HSE06 by −0.016 eV (−1.2%), and in DD-RSH-CAM by −0.075 eV (−4.7%). The conduction-band bottom is set by our DFT code's gap, so depths below it from VASP's cells would change by as much against VASP's own.", "DD-RSH-CAM's share of exact exchange comes from the electronic permittivity in r²SCAN, and wasn't made self-consistent. Fitted to the screening in the random-phase approximation on r²SCAN's bands, its inverse range is 1.20 Å⁻¹.", "The search can still miss a lower structure. In 91 settled defects of a random sample, twelve further random starting structures at each charge that they held lowered the least energy at some Fermi level by over 0.1 eV in 11, in r²SCAN's first supercell. The median of those falls was 0.4 eV (17% of the gap), and the largest 1.9 eV. Counting unstable charges too, 27 of 424 states fell by over 0.1 eV. This record's values include no such further random structures.", "To scale any error here, 0.1 eV is 7.4% of this crystal's gap in HSE06. The tests and other runs of ours that the methods' notes cite mostly used earlier builds of the programs."], "on r²SCAN": ["Aligned by the mean electrostatic potential, HSE06's valence-band top lies 0.17 eV below r²SCAN's, and its conduction-band bottom 0.25 eV above r²SCAN's, whose gap is 0.93 eV with the supercell's settings. Unless it is said below, a deep level stays put while those edges move, so its depth changes by that edge's shift.", "With r²SCAN, VASP also relaxed the states that are stable or nearly so in a larger supercell, of 128 atoms whose images lie 16.0 Å apart, and corrected them likewise. That changed their energies by +0.20 eV at +1 and +0.12 eV at 0. In that cell they and the perfect crystal were last relaxed with four k-points in place of one, which by itself changed their energies by up to 0.11 eV. The results include those changes, while the structures and the relaxation that follows a capture are the first cell's. Any other charge takes the change of the nearest one that was repeated. Counting from the valence-band top, the first cell alone gave (+1/0) at 0.31 eV. A still larger cell might move the formation energy by up to as much again, either way.", "At a charge of +1, it has 4 As at 2.71 to 3.25 Å and 3 Ga at 3.18 to 3.24 Å, where Ga had 4 As at 2.45 Å, and lies 1.3 Å off the site. At a charge of 0, with one unpaired electron and 94% of the atoms' spin on one Ce, it has 4 As at 2.72 to 3.28 Å and 3 Ga at 3.13 to 3.24 Å, where Ga had 4 As at 2.45 Å, and lies 1.3 Å off the site.", "At a charge of +1 the defect can capture an electron from the conduction-band bottom, which frees 1.12 eV. The atoms then move, by 1.7 amu^½ Å in mass-weighted distance, and give 0.06 eV to phonons, so the emission peaks at 1.06 eV. Of that relaxation, 0.02 eV is the correction for the cell's size, mostly for the ions' polarisation beyond it. The motion and its forces are only those within the cell. They relax too little within the cell for the phonons' energy to be told from noise, but by a classical estimate the band is 0.13 eV wide at half its height at 300 K. As it came, that energy is 33 meV, for a Huang–Rhys factor of 1.8, which is only for information. The two states' parabolas cross 4.8 eV up, which is the classical barrier to capture without light. Any error in HSE06's gap passes into these energies. This isn't the light of a transition within Ce's own d or f shells, which wasn't calculated. With so little relaxation the barrier can't be told from noise either. In our tests of an earlier version of this method in GaN, emission peaks were 0.15 to 0.9 eV too low, or 4 to 26% of its gap.", "Where Ce has a partly filled d or f shell, its levels are less sure, since r²SCAN misplaces such a shell. Spin–orbit coupling is left out, though it is strong in the f shell of Ce.", "With the Fermi level at the valence-band top, the formation energy is 7.20 eV at a charge of −2 and 9.30 eV at −3. By these runs those charges are never stable, and in a larger cell the defect may not keep them.", "The chemical potentials rest on energies at 0 K in r²SCAN, by our DFT code, of the elements, the host and any competing phases, each relaxed within its symmetry and searched for lower magnetic states in small cells. Those phases were picked from lists of known and predicted crystals by earlier calculations and learned potentials' estimates, so one may have been missed. Unmeasured cells that seem to be only the host with a little of the guest weren't counted.", "The formation energy depends only on the difference between the two chemical potentials, and other pairs may give the same."], "on HSE06": ["Our DFT code then relaxed the perfect cell and five of the defect's structures in HSE06, on the same lattice. The perfect cell's atoms hardly moved. The valence-band top is the perfect cell's highest level, moved by HSE06's step from its k-point to the true top, and the gap of 1.4 eV is HSE06's by our DFT code.", "At each structure's end our DFT code searched for a lower electronic state, with the net spin free. The atoms were held in that search, so it can miss a state that is lower only once they have moved. At a charge of +1 the state that counts is that search's, with opposed moments and no net spin, and lies 0.53 eV below the state with no net spin from which the search began, which is part of its gain on relaxing.", "With r²SCAN, VASP also relaxed the states that are stable or nearly so in a larger supercell, of 128 atoms whose images lie 16.0 Å apart, and corrected them likewise. That changed their energies by +0.20 eV at +1 and +0.12 eV at 0. In that cell they and the perfect crystal were last relaxed with four k-points in place of one, which by itself changed their energies by up to 0.11 eV. HSE06 wasn't run in that cell, and its energies at those charges are given the same changes. Any other charge takes the change of the nearest one that was repeated.", "As the Fermi level rises through the gap, the defect's charge goes from +1 to 0. (+1/0) lies 0.12 eV above the valence-band top and 1.23 eV below the conduction-band bottom. No negative state was found to be stable in the gap.", "Counting from the valence-band top, the study from r²SCAN's energies, in the same gap, has (+1/0) at 0.24 eV.", "At a charge of +1, it has 4 As at 2.77 to 2.99 Å, where Ga had 4 As at 2.45 Å, and lies 1.0 Å off the site, and 2 As atoms have moved 0.7 Å away from the defect's site. At a charge of 0, with one unpaired electron and 97% of the atoms' spin on one Ce, it has 4 As at 2.73 to 3.18 Å and 3 Ga at 3.24 to 3.30 Å, where Ga had 4 As at 2.45 Å, and lies 1.2 Å off the site.", "The defect's own relaxation in HSE06 gained 0.56 eV at +1, 0.05 eV at 0, 0.03 eV at −1, 0.02 eV at −2 and 0.02 eV at −3.", "Where Ce has a partly filled d or f shell, its levels are less sure, since its starting structures and spins come from semilocal functionals, and a hybrid too can misplace such a shell. Spin–orbit coupling is left out, though it is strong in the f shell of Ce."], "on DD-RSH-CAM": ["Our DFT code then relaxed the perfect cell and five of the defect's structures in DD-RSH-CAM, on the same lattice. The perfect cell's atoms hardly moved. The valence-band top is the perfect cell's highest level, moved by DD-RSH-CAM's step from its k-point to the true top, and the gap of 1.6 eV is DD-RSH-CAM's by our DFT code. DD-RSH-CAM's share of exact exchange falls from 100% at short range to 9% at long range, which is the inverse of the crystal's electronic permittivity, and is half way between at 0.4 Å.", "At each structure's end our DFT code searched for a lower electronic state, with the net spin free. The atoms were held in that search, so it can miss a state that is lower only once they have moved. At a charge of +1 the state that counts is that search's, with opposed moments and no net spin, and lies 0.68 eV below the state with no net spin from which the search began, which is part of its gain on relaxing.", "With r²SCAN, VASP also relaxed the states that are stable or nearly so in a larger supercell, of 128 atoms whose images lie 16.0 Å apart, and corrected them likewise. That changed their energies by +0.20 eV at +1 and +0.12 eV at 0. In that cell they and the perfect crystal were last relaxed with four k-points in place of one, which by itself changed their energies by up to 0.11 eV. DD-RSH-CAM wasn't run in that cell, and its energies at those charges are given the same changes. Any other charge takes the change of the nearest one that was repeated.", "As the Fermi level rises through the gap, the defect's charge goes from +1 to 0. (+1/0) lies 0.19 eV above the valence-band top and 1.38 eV below the conduction-band bottom. No negative state was found to be stable in the gap.", "Counting from the valence-band top, the study from r²SCAN's energies, in HSE06's gap of 1.4 eV, has (+1/0) at 0.24 eV. That puts (+1/0) 1.12 eV below HSE06's conduction-band bottom.", "At a charge of +1, it has 4 As at 2.79 to 2.99 Å, where Ga had 4 As at 2.45 Å, and lies 1.0 Å off the site, and 2 As atoms have moved 0.7 Å away from the defect's site. At a charge of 0, with one unpaired electron and 98% of the atoms' spin on one Ce, it has 4 As at 2.74 to 3.15 Å and 3 Ga at 3.25 to 3.31 Å, where Ga had 4 As at 2.45 Å, and lies 1.2 Å off the site.", "The defect's own relaxation in DD-RSH-CAM gained 0.77 eV at +1, 0.07 eV at 0, 0.05 eV at −1, 0.05 eV at −2 and 0.04 eV at −3.", "At a charge of +1 the defect can capture an electron from the conduction-band bottom, which frees 1.38 eV. The atoms then move, by 10.7 amu^½ Å in mass-weighted distance, and give 0.46 eV to phonons, so the emission peaks at 0.93 eV. Of that relaxation, 0.02 eV is the correction for the cell's size, mostly for the ions' polarisation beyond it. The motion and its forces are only those within the cell. By the forces that set off that motion, the phonons' mean energy is 15 meV, and so the Huang–Rhys factor is 30. That makes the band 0.20 eV wide at half its height in the cold, and 0.37 eV at 300 K. The two states' parabolas cross 0.47 eV up, which is the classical barrier to capture without light. Any error in DD-RSH-CAM's gap passes into these energies. Stiff modes rule the phonons' mean energy, so the Huang–Rhys factor is a lower bound. This isn't the light of a transition within Ce's own d or f shells, which wasn't calculated. This hybrid's light, as it's calculated here, wasn't checked against measurement.", "Where Ce has a partly filled d or f shell, its levels are less sure, since its starting structures and spins come from semilocal functionals, and a hybrid too can misplace such a shell. Spin–orbit coupling is left out, though it is strong in the f shell of Ce."]}, "run_times": ["HSE06 single point, with a search for lower states, in our DFT code (54 atoms): 153 s on 8 vCPUs (AMD EPYC).", "HSE06 relaxation, with a search for lower states, in our DFT code, 7 runs (54 atoms): 97 to 6,169 s each on 8 vCPUs (AMD EPYC, Intel Xeon).", "HSE06 band edges of the host in our DFT code (2 atoms): 4 s on 16 vCPUs (AMD EPYC).", "DD-RSH-CAM single point, with a search for lower states, in our DFT code, 2 runs (54 atoms): 197 to 1,981 s each on 8 vCPUs (AMD EPYC, Intel Xeon).", "DD-RSH-CAM relaxation, with a search for lower states, in our DFT code, 7 runs (54 atoms): 93 to 8,095 s each on 8 vCPUs (AMD EPYC, Intel Xeon).", "DD-RSH-CAM band edges of the host in our DFT code (2 atoms): 6 s on 16 vCPUs (AMD EPYC).", "HSE06 single point of a reference in our DFT code, 2 runs (1 to 4 atoms): 15 to 23 s each on 8 vCPUs (AMD EPYC).", "r²SCAN single point, with a search for lower states, in our DFT code, 3 runs (54 atoms): 32 to 256 s each on 8 vCPUs (AMD EPYC, Intel Xeon).", "r²SCAN single point of a reference in our DFT code, 2 runs (1 to 4 atoms): 4 to 6 s each on 8 vCPUs (AMD EPYC).", "G₀W₀ of the host in our DFT code (2 atoms): 6 s on 16 vCPUs (AMD EPYC).", "G₀W₀ of a doped supercell in our DFT code (54 atoms): 47 s on 16 vCPUs (AMD EPYC)."]}